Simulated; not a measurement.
{"formula": "RbBr", "space_group": "Pm-3m", "property": "orbital make-up of the electronic states", "method": {"name": "r²SCAN+rVV10, with Löwdin's projections of the states", "program": "our DFT code", "known_error": "In our tests on 61 crystals, our DFT code and VASP agreed within 0.05 eV on a centre and 1 point on a share nine times in ten, but another choice of orbitals often changes a share by 10 to 60% of itself, and typically moves a centre by 0.1 eV, or by 0.3 for an early metal's d and 0.7 for a metal's p."}, "notes": ["Our DFT code projects the states on free atoms' orbitals, made orthogonal by Löwdin's method, and our own script averages over energy, so counts and shares are approximate.", "A shell's centre is the mean energy of the middle 80% of its filled states, over all its element's atoms, and its marks are the means around their 10% and 90% points. Its count includes its share of the bonds, so a formally empty shell has one too.", "Energies are from the valence-band top, and states are counted down to −17 eV. A shell may have gaps between its marks, so its centre is a mean and needn't be a level. Weight in a distant band can pull a mark far out, and the centre too.", "The shares of the highest filled and the lowest empty state are means over any states that are degenerate with them. Those within 0.3 eV can differ, since a flatter band nearby can outweigh that state.", "These states are calculated without spin–orbit coupling, which would split Br 4p and Rb 4p.", "The remaining notes are on the crystal's structure and ground state.", "The gap of a halide in r²SCAN+rVV10 is typically 25 to 35% too narrow, by our tests."], "caution": "Some of these results are doubtful; see the notes after them.", "structure": {"cell": {"a": 4.076}, "sites": [["Rb", "1a", 0, 0, 0], ["Br", "1b", 0.5, 0.5, 0.5]], "relaxed_in": "r²SCAN+rVV10", "starting_structure": "a calculated one from the Materials Project"}, "values": {"filled_shells": {"Rb 4p": {"electrons_per_atom": 6.0, "centre_eV": -9.36, "lower_mark_eV": -9.5, "upper_mark_eV": -9.2}, "Br 4p": {"electrons_per_atom": 5.8, "centre_eV": -0.79, "lower_mark_eV": -1.4, "upper_mark_eV": -0.2}}, "shares_within_0.3_eV_of_the_valence_band_top_percent": {"Br 4p": 99, "the rest": 1}, "shares_within_0.3_eV_of_the_conduction_band_bottom_percent": {"Br 4p": 2, "the rest": 98}, "shares_of_the_highest_filled_state_percent": {"Br 4p": 100}, "shares_of_the_lowest_empty_state_percent": {"the rest": 100}}, "ground_state": {"method": "r²SCAN+rVV10", "program": "our DFT code", "energy_above_hull_meV_per_atom": 0, "magnetic_order": "none"}, "notes_on_the_results": {"notes": ["The highest energy at which Rb 4p holds most of the states is −9.13 eV, and the next band begins 7.30 eV above that.", "The rest of the states lies in shells that aren't named, such as most elements' outer s, or in no orbital, as between the atoms. At the conduction-band bottom it is so large that the named shells are a poor description. Most metals' empty p shells aren't projected on, so their neighbours' counts and shares take in part of that weight."]}, "run_times": {"this_property": ["Our DFT code, r²SCAN+rVV10 single point with density of states (2 atoms, 6×6×6 k-mesh, 14×14×14 k-mesh for the density of states): 4 s on 4 vCPUs (AMD EPYC)."]}}